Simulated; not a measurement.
{"formula": "MgIn5S8", "space_group": "F-43m", "property": "plasma frequency and Fermi velocity", "method": {"name": "r²SCAN", "program": "The DFT code and BoltzTraP2 26.3.1", "known_error": "In our tests on 28 metals, its plasma frequencies missed the measured ones by 13% in the median and were mostly too high, most of all in the magnets Fe and FeSn, at 1.7 and 2.6 times the measured."}, "notes": ["BoltzTraP2 interpolated the bands from 35 irreducible k-points. The sums over the Fermi surface are at 300 K, without spin–orbit coupling. The plasma frequency is Drude's, unscreened. All electrons are taken to have one mean free path λ, which isn't calculated. Correlations that make electrons heavier are left out."], "values": {"plasma_frequency_eV": 2.81, "rms_fermi_velocity_1e5_m_per_s": 5.89, "resistivity_times_mean_free_path_1e-16_ohm_m2": 37.5}, "structure": {"cell": {"a": 10.914}, "sites": [["Mg", "4a", 0, 0, 0], ["In", "4c", 0.25, 0.25, 0.25], ["In", "16e", 0.6272, 0.6272, 0.6272], ["S", "16e", 0.3837, 0.3837, 0.3837], ["S", "16e", 0.8686, 0.8686, 0.8686]], "relaxed_in": "r²SCAN", "starting_structure": "a calculated one from the Alexandria database"}, "ground_state": {"method": "r²SCAN", "program": "dft", "energy_above_hull_meV_per_atom": 39, "magnetic_order": "none"}, "notes_on_the_results": {"notes": ["On their own k-mesh, these sums have 0.20 states per eV and atom at the Fermi level.", "The remaining notes are on the crystal's structure and ground state.", "The ground state's Fermi level lies about 1.4 eV above a gap of about 1.2 eV, with 1 electron between them for every 14 atoms."]}, "run_times": {"this_property": ["r²SCAN single point with band energies, 2 runs (14 atoms, 5×5×5 k-mesh): 18 s (bands at 16 k-points) and 24 s (bands at 35 k-points) on 4 vCPUs (AMD EPYC).", "r²SCAN single point with band energies (14 atoms, 5×5×5 k-mesh, bands at 320 k-points): 37 s on 16 vCPUs (AMD EPYC).", "BoltzTraP2, band interpolation and Boltzmann transport, 2 runs (14 atoms, 5 bands): 3 s (35 irreducible k-points) and 4 s (16 irreducible k-points) on 4 vCPUs (AMD EPYC).", "Together these used 13 vCPU-minutes."]}}